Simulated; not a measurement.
{"material": "amorphous SiO₂", "defect": "P in place of Si", "method": "These results are calculated by density functional theory, in the hybrid HSE06 unless a key names another functional. The film is modelled by 6 periodic cells, with no surface, which were chosen from 12 for a low energy, a wide gap and few dangling bonds. First the learned potential PET-MAD-S 1.6 quenched them from the melt at about 80 K/ps, with springs to keep hot anions from pairing. r²SCAN then aged each by keeping whichever of over 100 local disturbances lowered it, and r²SCAN+rVV10 relaxed it to zero stress. Plain r²SCAN then relaxed its atoms once more. Each site is a random Si atom of a cell. The film only relaxes about the defect, and isn't melted or annealed with it, so an impurity that was there during growth may be bonded otherwise. Our plane-wave PAW DFT code relaxed each charge at fixed volume and spin, first in r²SCAN (500 eV) from distorted starts and from the neighbouring charges' structures, and then in HSE06 (450 eV) from the best of those, at the k-point (¼, ¼, ¼), with Γ too for the band edges. Spin–orbit coupling and zero-point motion are left out. Charged cells have Kumagai and Oba's correction, and vertical levels that of Gake et al., both in our own code, with the film's dielectric constants from perturbation theory in r²SCAN, at Γ in one to three of its cells.", "known_error": "In our tests, mostly on vacancies, H and main-group guests in oxides and nitrides, a site's thermodynamic level in HSE06 moved by 0.05 eV in VASP at the same structures (root mean square), by 0.2 in a cell four times as large, and by 0.2 with 60% more starts, which moved a mean of six sites by 0.1. Most hardly moved, and a few by 1 eV or more. Those starts moved HSE06's vertical levels by 0.4 eV, and formation energies in both HSE06 and r²SCAN by 0.2, apart from two sites in Si₃N₄. Where we compared them, HSE06's gaps of such cells lay from about 1.5 eV under measured ones (SiO₂ and AlN) to about 1 over (Nb₂O₅), so whether a level near an edge is in a real film's gap isn't settled.", "check_against_measurements": "In HSE06, eleven vertical levels in amorphous oxides were 0.9 eV from measured absorption, photoemission and detrapping energies (root mean square), which misses our bar of 0.6, though an absorption also has the attraction that these leave out. The error in a change was 1.2 eV, against 2.1 for predicting none. HSE06's thermodynamic levels in two silicate glasses failed against redox potentials in melts: under 80% of pairs were in order, and changes were worse than predicting none. A melt compensates each charge and these cells don't, and the errors follow the defect's charge, by about 1 eV for each unit.", "warnings": ["Some of these results are doubtful; see the notes after them."], "definitions": "A level is the Fermi level at which two relaxed charges are equal in energy, whatever barrier lies between them. A vertical level keeps the atoms of its first charge, and has no attraction between electron and hole. Each method's edges are its own highest filled and lowest empty levels of the same cell with nothing added. They can be tail states, and they and the film's own traps can lie on the miscoordinated atoms that a fast quench leaves. U is the level at which a charge gains an electron less that at which it loses one. It is given only at sites where every carrier is on or beside the defect, and the spin on the P changes in both steps with no bond between anions made or broken, so its mean needn't be the difference of the mean levels. A carrier counts as spread if under about half of it lies in a sphere of 15 atoms' volume. So small a cell can't hold a shallow, hydrogen-like state. A state with no unpaired electron is spin-restricted. Each method has its own state of each charge, which is the lowest that it found, except that one with a spread carrier has to be 0.7 eV lower to count, and one with a carrier trapped elsewhere 0.5 eV. Charges that weren't tried can be lower, as the film itself can trap further carriers. A bond is any contact within 0.45 Å of the covalent radii's sum that no third atom bridges at over 80°. Formation energies have the Fermi level at the method's own valence edge, and exchange atoms with black P and Si. They leave out what the glass itself gained, where undoing the defect shows a gain. If the P held all the change, its formal valence would be the charge plus 4.", "charges_tried": ["+1", "0", "−1"], "sites": 6, "levels": [{"charges": "+1/0", "above_valence_edge_in_hse06_ev": {"mean": 5.82, "standard_deviation": 0.28, "sites": 6}, "below_conduction_edge_in_hse06_ev": {"mean": 1.67, "standard_deviation": 0.28, "sites": 6}, "above_valence_edge_by_site_in_hse06_ev": [5.7, 6.3, 5.45, 5.84, 5.88, 5.75], "above_valence_edge_in_r2scan_ev": {"mean": 4.83, "standard_deviation": 0.28, "sites": 6}}, {"charges": "0/−1", "above_valence_edge_in_hse06_ev": {"mean": 5.07, "standard_deviation": 0.5, "sites": 6}, "below_conduction_edge_in_hse06_ev": {"mean": 2.43, "standard_deviation": 0.53, "sites": 6}, "above_valence_edge_by_site_in_hse06_ev": [4.5, 4.85, 4.56, 5.55, 5.63, 5.31], "above_valence_edge_in_r2scan_ev": {"mean": 4.23, "standard_deviation": 0.49, "sites": 6}}, {"charges": "+1/−1", "above_valence_edge_in_hse06_ev": {"mean": 5.44, "standard_deviation": 0.31, "sites": 6}, "below_conduction_edge_in_hse06_ev": {"mean": 2.05, "standard_deviation": 0.34, "sites": 6}, "above_valence_edge_by_site_in_hse06_ev": [5.1, 5.58, 5.0, 5.69, 5.76, 5.53], "above_valence_edge_in_r2scan_ev": {"mean": 4.53, "standard_deviation": 0.31, "sites": 6}}], "vertical_levels": [{"from_charge": "0", "to_charge": "+1", "above_valence_edge_in_hse06_ev": {"mean": 2.17, "standard_deviation": 0.3, "sites": 6}, "below_conduction_edge_in_hse06_ev": {"mean": 5.32, "standard_deviation": 0.31, "sites": 6}, "above_valence_edge_by_site_in_hse06_ev": [2.04, 2.55, 1.7, 2.3, 2.38, 2.07]}, {"from_charge": "0", "to_charge": "−1", "above_valence_edge_in_hse06_ev": {"mean": 7.52, "standard_deviation": 0.19, "sites": 6}, "below_conduction_edge_in_hse06_ev": {"mean": -0.03, "standard_deviation": 0.2, "sites": 6}, "above_valence_edge_by_site_in_hse06_ev": [7.4, 7.68, 7.25, 7.7, 7.67, 7.42], "notes_on_hse06": ["At 3 of the 6 sites it lies within the conduction band."]}, {"from_charge": "−1", "to_charge": "0", "above_valence_edge_in_hse06_ev": {"mean": 2.64, "standard_deviation": 0.83, "sites": 6}, "below_conduction_edge_in_hse06_ev": {"mean": 4.85, "standard_deviation": 0.86, "sites": 6}, "above_valence_edge_by_site_in_hse06_ev": [1.65, 1.97, 2.06, 3.3, 3.51, 3.34]}], "u_by_charge_in_hse06_ev": {"0": {"mean": -0.75, "standard_deviation": 0.51, "sites": 6}}, "states_in_hse06": [{"charge": "+1", "sites_where_it_is_the_lowest_of_the_charges_tried_somewhere_in_the_gap": 6, "sites_by_unpaired_electrons": {"0": 6}, "bonds_of_the_added_P": {"O": {"mean_number": 4.0, "mean_length_angstrom": 1.53}}, "formation_energy_in_r2scan_ev": {"mean": -0.01, "standard_deviation": 0.14, "sites": 6}}, {"charge": "0", "sites_by_where_its_carriers_lie": {"on or beside the defect": 6}, "sites_where_it_is_the_lowest_of_the_charges_tried_somewhere_in_the_gap": 0, "sites_by_unpaired_electrons": {"1": 6}, "sites_by_element_with_most_spin": {"P": 6}, "spin_on_the_added_P_where_the_state_has_unpaired_electrons": {"mean": 0.52, "standard_deviation": 0.04, "sites": 6}, "bonds_of_the_added_P": {"O": {"mean_number": 4.0, "mean_length_angstrom": 1.63}}, "formation_energy_in_r2scan_ev": {"mean": 4.83, "standard_deviation": 0.17, "sites": 6}}, {"charge": "−1", "sites_by_where_its_carriers_lie": {"on or beside the defect": 6}, "sites_where_it_is_the_lowest_of_the_charges_tried_somewhere_in_the_gap": 6, "sites_by_unpaired_electrons": {"0": 6}, "bonds_of_the_added_P": {"O": {"mean_number": 3.3, "mean_length_angstrom": 1.69}}, "formation_energy_in_r2scan_ev": {"mean": 9.06, "standard_deviation": 0.57, "sites": 6}}], "film": {"cells": 6, "atoms_in_a_cell": {"O": 72, "Si": 36}, "atoms_of_all_its_cells_by_number_of_bonds_in_r2scan": {"O": {"2": 432}, "Si": {"4": 216}}, "density_in_r2scan_rvv10_g_per_cm3": 2.26, "static_dielectric_constant_in_r2scan": 3.8, "electronic_dielectric_constant_in_r2scan": 2.14, "gap_in_hse06_ev": 7.49, "gap_in_r2scan_ev": 6.37, "cells_found_to_trap_one_hole_stably_with_nothing_added_in_hse06": "2 of 6", "cells_found_to_trap_one_electron_stably_with_nothing_added_in_hse06": "1 of 6"}, "notes_on_the_results": {"warnings": ["HSE06 often shares a hole between two O in silica, as at five of our six sites of Al there, where spin resonance finds it on one."]}, "run_times": ["a batch of r²SCAN relaxations in our DFT code, 76 runs (108 atoms): 15 to 748 s each on 16 vCPUs (AMD EPYC, Intel Xeon).", "a batch of r²SCAN single points in our DFT code, 6 runs (108 atoms): 9 to 12 s each on 16 vCPUs (AMD EPYC).", "a batch of HSE06 relaxations in our DFT code, 30 runs (108 atoms): 54 to 264 s each on 16 vCPUs (AMD EPYC).", "a batch of HSE06 single points in our DFT code, 12 runs (108 atoms): 28 to 403 s each on 16 vCPUs (AMD EPYC)."]}